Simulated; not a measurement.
{"formula": "Ba2In2Se5", "space_group": "Pbca", "property": "a calculation that gave no result", "of": "relaxed structure and ground state", "method": {"name": "HSE06", "program": "VASP 6.6.1", "in_general": "The crystal is relaxed with density functional theory in VASP, a plane-wave PAW code, using HSE06, a hybrid functional with a quarter of exact exchange at short range, with spin. DFT starts from a learned potential's guess (PET-MAD or PET-OMat) where that lies near the starting structure, and from the starting structure too where the guess goes far. A few collinear magnetic orders are tried wherever a moment survives, and the relaxation keeps the starting symmetry unless such an order lowers it. All this is at 0 K, for perfectly ordered crystals, without zero-point energy, spin–orbit coupling, a Hubbard U or long-range dispersion forces. VASP gives the energies, forces and stresses, and our own optimiser moves the atoms and the cell, with the stress corrected for the finite cutoff."}, "notes": ["Its times may leave out other runs that it had begun."], "structure": {"relaxed_in": null, "starting_structure": "a measured one from the Crystallography Open Database", "before_relaxation": {"space_group": "Pbca", "cell": {"a": 12.225, "b": 13.657, "c": 13.182}, "sites": [["Ba", "8c", 0.0049, 0.1926, 0.0299], ["Ba", "8c", 0.2496, 0.6904, 0.744], ["In", "8c", 0.0602, 0.5511, 0.1957], ["In", "8c", 0.2281, 0.0267, 0.4651], ["Se", "8c", 0.0022, 0.7264, 0.2174], ["Se", "8c", 0.0675, 0.5734, 0.8928], ["Se", "8c", 0.0906, 0.0261, 0.876], ["Se", "8c", 0.2334, 0.0431, 0.1449], ["Se", "8c", 0.2403, 0.2113, 0.4874]]}}, "notes_on_the_results": {"notes": ["The cell is over our size limit for HSE06 in VASP, which counts its volume, electrons and k-points."]}, "run_times": {"this_calculation": ["The learned potential PET-MAD, first guess at the structure, which DFT may not use (72 atoms): 16 s on 4 vCPUs (Intel Xeon).", "VASP, r²SCAN single point, 2 runs (72 atoms): 36 min (2 k-points, spin-polarised, light settings) and 4.5 h (3×3×3 k-mesh) on 16 vCPUs (Intel Xeon).", "The learned potential PET-OMat, finite-difference Hessian to precondition DFT's relaxation (72 atoms): 18 s on 4 vCPUs (AMD EPYC).", "VASP, r²SCAN relaxation (72 atoms, 2 k-points, 3 steps): 63 min on 16 vCPUs (Intel Xeon).", "Together these used 99 vCPU-hours."]}}